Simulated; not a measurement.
{"formula": "Y5Sc3", "space_group": "Cmmm", "property": "relaxed structure and formation energy", "method": {"name": "r²SCAN", "program": "dft", "known_error": "On alloys and other crystals with few anions or none in our tests, it missed measured formation enthalpies by 0.05 eV per atom and volumes by 1.5% on average. Its competing phases and elements may have used any of our builds. Put on one zero, their energies agreed within 0.13 meV per atom in nine of ten, but about one magnetic run in fifty ended in another state."}, "notes": ["A learned potential took the relaxation's first steps, and DFT finished it. No distortion of lower symmetry was looked for, except any that an order of spins or orbitals brings, so the crystal may be unstable against one.", "The hull is built from a list of measured and predicted phases of these elements, in the same method. Most of those were relaxed by a learned potential and then loosely by DFT, which in a few left the potential's cell as it was.", "In our tests the cohesive energies of 22 transition metals missed by 0.4 eV per atom on average, and a compound carries its elements' errors in proportion.", "The states at the Fermi level are averaged over about 0.1 eV.", "A label such as Y1 counts that element's sites, in the structure's order.", "The formation energy is relative to hcp Y (ferromagnetic in r²SCAN, unlike the real metal; the moments lower that metal by about 40 meV per Y atom) and hcp Sc (ferromagnetic in r²SCAN, unlike the real metal; the moments lower that metal by about 40 meV per Sc atom).", "Our list of phases has no other structure of this formula, so none was compared.", "r²SCAN can give a metal moments that are too large, or that the real one lacks, and can choose the wrong order."], "values": {"formation_energy_eV_per_atom": 0.086, "energy_above_hull_meV_per_atom": 86, "cohesive_energy_eV_per_atom": 4.0, "band_gap_eV": 0.0, "states_at_fermi_level_per_eV_per_atom": 1.31, "unenhanced_sommerfeld_coefficient_mJ_per_K2_per_mol_of_atoms": 3.08, "density_g_per_cm3": 3.92, "volume_Å3_per_atom": 30.68, "magnetic_order": "antiferromagnetic", "kind_of_order_is_decided_in_this_method": true, "net_moment_μB_per_formula_unit": 0.0, "dimensions_of_bonding": 3, "is_polar": false, "nearest_neighbours_Å": {"Y–Sc": 3.4, "Y–Y": 3.48}, "neighbours": {"Y1": "8 Y (4 at 3.48 and 4 at 3.52 Å) and 4 Sc at 3.63 Å [cuboctahedron]", "Y2": "6 Sc (4 at 3.47 and 2 at 3.48 Å) and 6 Y (2 at 3.48 and 4 at 3.60 Å) [cuboctahedron]", "Y3": "6 Sc (2 at 3.40, 2 at 3.43 and 2 at 3.56 Å) and 6 Y (2 at 3.52 and 4 at 3.60 Å) [cuboctahedron]", "Sc1": "8 Y (4 at 3.43 and 4 at 3.48 Å) and 4 Sc at 3.56 Å [cuboctahedron]", "Sc2": "10 Y at 3.40 to 3.63 Å and 2 Sc at 3.56 Å [cuboctahedron]"}, "lowest_mixture_of_other_formulas": [{"formula": "Y", "share_of_atoms": 0.625}, {"formula": "Sc", "share_of_atoms": 0.375}], "energy_above_that_mixture_meV_per_atom": 86}, "structure": {"cell": {"a": 9.49, "b": 10.187, "c": 5.077}, "sites": [["Y", "2a", 0, 0, 0], ["Y", "4e", 0.25, 0.25, 0], ["Y", "4h", 0.2568, 0, 0.5], ["Sc", "2b", 0.5, 0, 0], ["Sc", "4j", 0, 0.2545, 0.5]], "relaxed_in": "r²SCAN", "before_relaxation": {"source": "a calculated one from the Alexandria database", "space_group": "Cmmm", "cell": {"a": 9.676, "b": 9.852, "c": 4.899}, "sites": [["Y", "2a", 0, 0, 0], ["Y", "4e", 0.25, 0.25, 0], ["Y", "4h", 0.2561, 0, 0.5], ["Sc", "2b", 0.5, 0, 0], ["Sc", "4j", 0, 0.252, 0.5]]}}, "run_times": {"relaxation_and_ground_state": ["The learned potential PET-MAD, first guess at the structure, which DFT may not use (8 atoms): 15 s on 4 vCPUs (Intel Xeon).", "r²SCAN single point, 8 runs (8 atoms): from 13 s (180 k-points, light settings) to 67 s (180 k-points, spin-polarised, light settings) on 4 vCPUs (Intel Xeon), summing to 4.8 min.", "r²SCAN single point, 12 runs (spin-polarised): from 19 s to 90 s (both of those: 16 atoms, 90 k-points, light settings) on 16 vCPUs, summing to 11 min.", "r²SCAN relaxation, 2 runs (spin-polarised, 5 steps): 31 s (8 atoms, 160 k-points) and 94 s (16 atoms, 90 k-points) on 16 vCPUs (Intel Xeon).", "r²SCAN single point with band energies (16 atoms, 200 k-points, bands at 120 k-points, spin-polarised): 79 s on 16 vCPUs (Intel Xeon).", "Together these used 4.2 vCPU-hours."]}}